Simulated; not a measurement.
{"formula": "MnAg3Au6", "space_group": "P-1", "property": "magnetic ground state among collinear orders", "method": {"name": "r²SCAN", "program": "dft", "known_error": "On metals of V to Ni other than oxides and halides in our tests, it told rightly whether a magnet has a net moment or is an antiferromagnet in 82 of 96, made strong magnets' net moments 14% too large on average, and gave moments to 13 of 22 that have no magnetic order. Its competing phases and elements may have used any of our builds. Put on one zero, their energies agreed within 0.13 meV per atom in nine of ten, but about one magnetic run in fifty ended in another state."}, "notes": ["The moments are spins alone, and a site's is that within a sphere whose radius is about 0.4 of its atom's shortest bond.", "The values with spin–orbit coupling rest on a further run, with no atom moved and the spins started along c. All the others leave it out.", "Plain r²SCAN's moments in the antiferromagnetic metals that we tested were about right where the measured ones are large, but 1 to 2 μB too high where those are about 2 μB or less. Plain r²SCAN also gives moments, small or large, to many metals that have no magnetic order."], "caution": "Some of these results are doubtful; see the notes after them.", "structure": {"cell": {"a": 7.641, "b": 7.662, "c": 7.711, "alpha": 106.8, "beta": 107.11, "gamma": 114.64}, "sites": [["Mn", "2i", 0.1852, 0.2305, 0.154], ["Ag", "2i", 0.028, 0.1787, 0.4585], ["Ag", "2i", 0.2248, 0.579, 0.0499], ["Ag", "2i", 0.4231, 0.9742, 0.6474], ["Au", "2i", 0.0788, 0.5203, 0.3463], ["Au", "2i", 0.1199, 0.8807, 0.2407], ["Au", "2i", 0.261, 0.9257, 0.9453], ["Au", "2i", 0.3245, 0.2756, 0.853], ["Au", "2i", 0.3773, 0.6319, 0.7536], ["Au", "2i", 0.4749, 0.3269, 0.5511]], "relaxed_in": "r²SCAN", "starting_structure": "a calculated one from the Alexandria database"}, "values": {"magnetic_order": "antiferromagnetic", "kind_of_order_is_decided_in_this_method": true, "net_moment_μB_per_formula_unit": 0.0, "site_moments_μB": {"Mn": [4.3, -4.3]}, "with_spin_orbit": {"sizes_of_spin_moments_μB": {"Mn": 4.29}}, "without_it_on_the_same_k_points": {"sizes_of_spin_moments_μB": {"Mn": 4.3}}, "list_of_orders": [{"order": "the ground state's order (spins opposed in all of the Mn–Mn pairs at 3.07 Å, none at 4.90 Å and all at 6.45 Å)", "energy_meV_per_magnetic_atom": -18.9}, {"order": "spins opposed in all of the Mn–Mn pairs at 3.07 Å, none at 4.90 Å and none at 6.45 Å", "energy_meV_per_magnetic_atom": -12.5}, {"order": "spins opposed in all of the Mn–Mn pairs at 3.07 Å, all at 4.90 Å and half at 6.45 Å", "energy_meV_per_magnetic_atom": -8.7}, {"order": "spins opposed in all of the Mn–Mn pairs at 3.07 Å, all at 4.90 Å and all at 6.45 Å", "energy_meV_per_magnetic_atom": -3.0}, {"order": "parallel spins", "energy_meV_per_magnetic_atom": 0}]}, "ground_state": {"method": "r²SCAN", "program": "dft", "energy_above_hull_meV_per_atom": 23}, "notes_on_the_results": {"notes": ["By their coarse meshes of k-points, the list's energies can be several meV off.", "Spins are opposed in all of the Mn–Mn pairs at 3.00 Å. The spins form (001) layers 2.0 to 4.5 Å apart, two up and two down.", "This is the lowest state found from 16 collinear starts. The list's distances and energies, per Mn, are from rougher runs with fewer k-points, on the structure relaxed from parallel spins. With the two compared states relaxed and with the full k-points, this state lies 19.6 meV per Mn below parallel spins. The list leaves out further states, from 0.0 up."]}}